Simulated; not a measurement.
{"reaction": "InCl(OH)2 → In(OH)2 + Cl", "what": "Loss of Cl from chlorodihydroxoindium as a radical, in the gas", "ligands": {"OH": "hydroxo"}, "about": "Each species is calculated as one uncharged molecule in vacuum, in its lowest form found, whatever its form in a real solid, liquid or vapour. Molecules are chosen to fill series, and some have never been made.", "series": ["Loss of Cl from MCl(OH)2 as a radical, in the gas", "Loss of X from In(OH)2X as a radical, in the gas", "Loss of Cl from InClZ2 as a radical, in the gas", "Loss of Cl from InClₙ(OH)₃₋ₙ as a radical, in the gas"], "method": {"program": "The DFT code, in Gaussian basis sets, with all electrons and scalar relativity (X2C).", "structures": "Shapes, conformers and spins were searched with the learned potential OrbMol-v2. The lowest few of each spin were then relaxed in PBE0-D3(BJ), which also gave the harmonic vibrations. That used x2c-TZVPPall on C and H, and the energies' basis on other atoms.", "energies": "Single points on those structures, each with a search for lower electronic states, in x2c-TZVPPall (quadruple zeta from K on) with added diffuse functions, and with no counterpoise correction. Open shells are unrestricted, and so is a singlet where that lowers it. Each species has the spin that is lowest in ωB97M-V, which is the main method. ωB97M(2) is a double hybrid.", "CCSD(T)": "On restricted Hartree–Fock orbitals, in x2c-TZVPPall, plus MP2's change on going to x2c-QZVPPall with added diffuse functions. Hf to Hg instead have cc-pwCVTZ-PP and cc-pwCVQZ-PP, with core potentials. The valence is correlated, with any shells just under it, and the rest is frozen. It isn't extrapolated to a complete basis.", "thermal_terms": "An ideal gas at 1 bar, of rigid rotors with PBE0-D3(BJ)'s unscaled harmonic vibrations. The entropy of modes under about 100 cm⁻¹ is damped by Grimme's formula. Only one conformer counts, so entropies and free energies of floppy molecules are rough. All the methods share these terms, and the spin–orbit shift.", "charges_and_bond_orders": "Intrinsic charges and spin populations come from the DFT code's own form of intrinsic atomic orbitals, and bond orders are Wiberg–Mayer indices in similar orbitals.", "spin_orbit_coupling": "Its shift is that of self-consistent two-component PBE0, in a triple-zeta basis with spin–orbit core potentials on heavy atoms. A light degenerate radical has its first-order lowering instead, and a free F, Cl or Br atom has its hydride's shift plus that lowering (an atom's from the DFT code's built-in PBE atom)."}, "check_against_measurements": "This reaction counts as unchecked, as the check had too few cases like it. On 36 measured main-group bond enthalpies (nearly all to H, halogens or alkyls, and none of them to Ga or In), ωB97M-V is off by a mean of 10 kJ/mol (3.1%), and passes the marks that were set beforehand.", "check_of_the_search": "Of 139 random reactions that were searched again, with 2.5 times the effort and other random starts, 0 of 263 species and 2 of 32 saddles came out over 4 kJ/mol lower. The largest fall in a barrier was 41 kJ/mol (13%). The reaction enthalpies moved by a mean of 0.1 kJ/mol (0.04%). That leaves out 1 whose repeat hadn't ended.", "products_less_reactants": {"enthalpy_at_298_K_kJ_per_mol": {"ωB97M-V": 370.9, "PBE0-D3(BJ)": 361.8, "r²SCAN-D4": 359.8, "ωB97M(2)": 368.2, "CCSD(T)": 364.2}, "agreement": "The 5 values agree on its sign. They span 11 kJ/mol, or 3% of ωB97M-V's.", "its_parts_kJ_per_mol": {"ωB97M-V electronic energy": 378.2, "spin–orbit shift": -3.6, "PBE0-D3(BJ) zero-point energy": -5.9, "heating to 298 K": 2.2}, "PBE0-D3(BJ)_entropy_at_298_K_J_per_mol_K": 130, "ωB97M-V_Gibbs_energy_at_1_bar_kJ_per_mol": {"298 K": 332, "500 K": 305, "700 K": 277}, "D3(BJ)_dispersion's_part_of_PBE0's_value_kJ_per_mol": 3.8}, "the_broken_bond_in_PBE0-D3(BJ)": {"ligand": "Cl", "distances_Å": {"In–Cl": 2.323}, "bond_order": 0.87, "relaxed_force_constant_N_per_m": 205, "ligand's_intrinsic_charge_e": -0.39, "ligand's_Bader_charge_e": -0.59, "electronic_energy_to_part_the_unrelaxed_fragments_kJ_per_mol": 372, "their_relaxation_afterwards_kJ_per_mol": {"the rest": -5, "the ligand": 0}}, "ceilings_on_the_rate": {"method": "A rough ceiling, as no path was searched: the equilibrium constant, times the rate at which the two products would rejoin if every collision of hard spheres 5 Å across did so, and at most kT/h. A barrier to rejoining, a change of spin or the need to line up makes the real rate lower, perhaps by powers of ten. It's the forward rate alone, in the high-pressure limit, so a small molecule at a reactor's pressure can be far slower, and a surface far faster. The rates aren't checked against measurements, and an error of 10 kJ/mol changes one 8-fold at 300 °C. The methods share their entropies, whose error can be tenfold too, and isn't in the spread.", "200 °C": {"log10_of_the_rate_per_s": {"ωB97M-V": -24.2, "PBE0-D3(BJ)": -23.2, "r²SCAN-D4": -23.0, "ωB97M(2)": -23.9, "CCSD(T)": -23.5}, "spread_across_methods_in_powers_of_ten": 1.2, "in_ωB97M-V": {"set_by": "the products' parting", "ΔH_kJ_per_mol": 371, "log10_of_the_prefactor_of_exp(−ΔH/RT)_per_s": 16.8}}, "300 °C": {"log10_of_the_rate_per_s": {"ωB97M-V": -17.1, "PBE0-D3(BJ)": -16.2, "r²SCAN-D4": -16.0, "ωB97M(2)": -16.8, "CCSD(T)": -16.4}, "spread_across_methods_in_powers_of_ten": 1.0, "in_ωB97M-V": {"set_by": "the products' parting", "ΔH_kJ_per_mol": 371, "log10_of_the_prefactor_of_exp(−ΔH/RT)_per_s": 16.8}}, "400 °C": {"log10_of_the_rate_per_s": {"ωB97M-V": -12.0, "PBE0-D3(BJ)": -11.3, "r²SCAN-D4": -11.2, "ωB97M(2)": -11.8, "CCSD(T)": -11.5}, "spread_across_methods_in_powers_of_ten": 0.9, "in_ωB97M-V": {"set_by": "the products' parting", "ΔH_kJ_per_mol": 371, "log10_of_the_prefactor_of_exp(−ΔH/RT)_per_s": 16.8}}}, "species": [{"species": "InCl(OH)2", "name": "chlorodihydroxoindium", "formula": "H2ClInO2", "spin": "singlet", "starts_relaxed": {"by the learned potential": 32, "by DFT, until clearly higher": 5}, "in_PBE0-D3(BJ)": {"bonds_to_the_centre": [{"ligand": "Cl", "count": 1, "distances_Å": {"In–Cl": 2.323}, "bond_order": 0.87, "relaxed_force_constant_N_per_m": 205, "ligand's_intrinsic_charge_e": -0.39}, {"ligand": "OH", "count": 2, "distances_Å": {"In–O": 1.962}, "bond_order": 0.83, "relaxed_force_constant_N_per_m": 325, "ligand's_intrinsic_charge_e": -0.45}], "angles_degrees": {"Cl–In–O": [120], "O–In–O": [120]}, "centre's_charge_e": {"intrinsic": 1.3, "Bader": 1.77}, "dipole_moment_D": 0.8, "highest_filled_level_eV": -9.06, "orbital_gap_eV": 6.71, "zero_point_energy_kJ_per_mol": 72.1, "entropy_at_298_K_J_per_mol_K": 341, "strongest_harmonic_infrared_bands_[cm⁻¹,km/mol]": [[314, 156], [609, 52], [639, 103], [867, 117], [3899, 142]], "atoms_Å": "In 0.000 0.000 0.000; Cl -2.087 0.378 -0.948; O 0.136 -0.850 1.763; H -0.725 -1.063 2.128; O 1.630 0.528 -0.956; H 1.437 0.934 -1.803"}}, {"species": "In(OH)2", "name": "dihydroxoindium", "formula": "H2InO2", "spin": "doublet", "⟨S²⟩_in_ωB97M-V": 0.758, "starts_relaxed": {"by the learned potential": 32, "by DFT, until clearly higher": 4}, "in_PBE0-D3(BJ)": {"bonds_to_the_centre": [{"ligand": "OH", "count": 2, "distances_Å": {"In–O": 2.004}, "bond_order": 0.86, "relaxed_force_constant_N_per_m": 255, "ligand's_intrinsic_charge_e": -0.45}], "angles_degrees": {"O–In–O": [113]}, "centre's_charge_e": {"intrinsic": 0.91, "Bader": 1.19}, "centre's_intrinsic_spin_population": 0.64, "dipole_moment_D": 3.53, "highest_filled_level_eV": -6.45, "orbital_gap_eV": 2.84, "zero_point_energy_kJ_per_mol": 66.2, "entropy_at_298_K_J_per_mol_K": 306, "strongest_harmonic_infrared_bands_[cm⁻¹,km/mol]": [[272, 139], [561, 120], [740, 50], [788, 105], [3899, 136]], "atoms_Å": "In 0.000 0.000 0.000; O 0.098 1.454 -1.375; H 0.988 1.623 -1.691; O -1.864 -0.322 0.661; H -1.927 -1.029 1.306"}}, {"species": "Cl", "name": "chlorine atom", "formula": "Cl", "smiles": "[Cl]", "spin": "doublet", "⟨S²⟩_in_ωB97M-V": 0.752}], "run_times": ["search over shapes, conformers and spins, with the learned potential OrbMol-v2, 2 runs (5 to 6 atoms): 27 to 44 s each on 4 vCPUs (AMD EPYC).", "PBE0-D3(BJ) relaxations and vibrations, in the DFT code, 3 runs (1 to 6 atoms): 5 to 251 s each on 4 vCPUs (AMD EPYC, Intel Xeon).", "single points in four functionals, with PBE0's charges and bond orders, in the DFT code, 3 runs (1 to 6 atoms): 7 to 60 s each on 4 vCPUs (AMD EPYC, Intel Xeon).", "PBE0 single points without and with spin–orbit coupling, in the DFT code, 3 runs (2 to 6 atoms): 3 to 19 s each on 4 vCPUs (AMD EPYC).", "CCSD(T) in a triple-zeta basis, and MP2 in a quadruple-zeta one, in the DFT code, 2 runs (5 to 6 atoms): 23 to 29 s each on 8 vCPUs (AMD EPYC).", "CCSD(T) in a triple-zeta basis, and MP2 in a quadruple-zeta one, in the DFT code (1 atoms): 4 s on 4 vCPUs (AMD EPYC).", "PBE0-D3(BJ) single points of the two unrelaxed fragments, in the DFT code (5 atoms): 5 s on 4 vCPUs (AMD EPYC)."]}